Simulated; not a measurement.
{"formula": "LiBa2TcN4", "space_group": "P2_1/m", "property": "electric field gradients and quadrupole couplings", "method": {"name": "r²SCAN", "program": "dft", "known_error": "In our tests on 74 crystals, 83 quadrupole couplings of various elements lay typically 10% from the measured ones, and within 25% four times in five, though small ones can be far off."}, "notes": ["The gradients are for atoms at rest. Vzz is the tensor's principal value of largest size. A coupling is the size of eQVzz/h, for the isotope's tabulated quadrupole moment Q (Stone, IAEA, INDC(NDS)-0833, 2021). A site's number counts its element's sites in the structure's order.", "The remaining notes are on the crystal's structure and ground state.", "The gap in r²SCAN is typically 20 to 30% too narrow, by our tests."], "caution": "Some of these results are doubtful; see the notes after them.", "values": {"sites": {"Li": {"Vzz_1e21_V_per_m2": 0.39, "asymmetry": 0.16, "isotope": "7Li", "quadrupole_coupling_size_MHz": 0.375, "highest_NQR_line_MHz": 0.188}, "Ba1": {"Vzz_1e21_V_per_m2": 5.58, "asymmetry": 0.45, "isotope": "137Ba", "quadrupole_coupling_size_MHz": 31.9, "highest_NQR_line_MHz": 16.5}, "Ba2": {"Vzz_1e21_V_per_m2": -7.67, "asymmetry": 0.3, "isotope": "137Ba", "quadrupole_coupling_size_MHz": 43.8, "highest_NQR_line_MHz": 22.2}, "Tc": {"Vzz_1e21_V_per_m2": 1.46, "asymmetry": 0.7, "isotope": "99Tc", "quadrupole_coupling_size_MHz": 4.55, "highest_NQR_line_MHz": 0.728}, "N1": {"Vzz_1e21_V_per_m2": -0.88, "asymmetry": 0.81, "Vzz_axis": "towards a neighbouring Tc", "isotope": "14N", "quadrupole_coupling_size_MHz": 0.433, "highest_NQR_line_MHz": 0.412}, "N2": {"Vzz_1e21_V_per_m2": -1.08, "asymmetry": 0.19, "Vzz_axis": "at 83° to its shortest bond (to Tc)", "isotope": "14N", "quadrupole_coupling_size_MHz": 0.532, "highest_NQR_line_MHz": 0.424}, "N3": {"Vzz_1e21_V_per_m2": 1.34, "asymmetry": 0.39, "Vzz_axis": "at 83° to its shortest bond (to Tc)", "isotope": "14N", "quadrupole_coupling_size_MHz": 0.664, "highest_NQR_line_MHz": 0.563}}}, "structure": {"cell": {"a": 6.507, "b": 5.966, "c": 7.475, "beta": 109.51}, "sites": [["Li", "2e", 0.1526, 0.25, 0.3656], ["Ba", "2e", 0.6945, 0.25, 0.4233], ["Ba", "2e", 0.764, 0.25, 0.9464], ["Tc", "2e", 0.2065, 0.25, 0.7857], ["N", "2e", 0.37, 0.25, 0.0313], ["N", "2e", 0.38, 0.25, 0.635], ["N", "4f", 0.0316, 0.0079, 0.734]], "relaxed_in": "r²SCAN", "starting_structure": "a guess, made by putting other elements into another crystal's structure, and relaxing or resizing it with learned potentials"}, "ground_state": {"method": "r²SCAN", "program": "dft", "energy_above_hull_meV_per_atom": 0, "magnetic_order": "none"}, "notes_on_the_results": {"notes": ["By Löwdin's projections, N1's p orbital along the axis of Vzz holds 1.31 electrons, and the two across it 1.36 each on average; N2's p orbital along the axis of Vzz holds 1.45 electrons, and the two across it 1.36 each on average; N3's p orbital along the axis of Vzz holds 1.37 electrons, and the two across it 1.39 each on average. These counts move charge from anions to cations, so they compare only between sites with like neighbours, and to about 0.03 electron. In our tests an imbalance of under 0.2 electron followed the gradient poorly.", "Where the asymmetry is near 1, Vzz's sign and axis say little."]}, "run_times": {"this_property": ["r²SCAN single point with electric field gradients (16 atoms, 150 k-points): 10 s on 16 vCPUs (Intel Xeon).", "r²SCAN single point (16 atoms, 150 k-points): 19 s on 16 vCPUs (Intel Xeon).", "Together these used 7.7 vCPU-minutes."]}}